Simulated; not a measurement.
{"formula": "YPd2Ge2", "space_group": "I4/mmm", "property": "Bader charges", "method": {"name": "r²SCAN, with Bader's analysis of the density", "program": "our DFT code", "known_error": "In our tests on over 100 crystals, our DFT code's and VASP's mean charges of an element differed by 0.01 e in the median, and by about 0.3 e at most, in perchlorates, where our DFT code's match a calculation with all the electrons."}, "notes": ["A Bader charge is not an oxidation state: in a salt it's usually smaller, and in an alloy it also counts how the atoms share the space.", "Our own script averages the atoms' charges, and gives any maximum of the density on a bond between two like atoms of a non-metal or metalloid to those atoms.", "Electrons between the atoms, as in an electride, count as an atom's unless the density has a maximum there."], "caution": "The crystal's structure or ground state is in some doubt; see the notes after the results.", "values": {"mean_charges_e": {"Y": 1.78, "Pd": -0.63, "Ge": -0.25}, "mean_basin_volumes_Å3": {"Y": 16.1, "Pd": 19.2, "Ge": 18.2}}, "structure": {"cell": {"a": 4.233, "c": 10.153}, "sites": [["Y", "2a", 0, 0, 0], ["Pd", "4d", 0, 0.5, 0.25], ["Ge", "4e", 0, 0, 0.3807]], "relaxed_in": "r²SCAN", "starting_structure": "a calculated one from the Open Quantum Materials Database"}, "ground_state": {"method": "r²SCAN", "program": "our DFT code", "energy_above_hull_meV_per_atom": 0, "magnetic_order": "none"}, "notes_on_the_results": {"notes": ["The remaining notes are on the crystal's structure and ground state.", "Learned potentials relaxed some other structures of this formula and put them higher, and DFT didn't calculate them, so one may still be lower."]}, "run_times": {"this_property": ["Our DFT code, r²SCAN single point with Bader charges (5 atoms, 972 k-points): 11 s on 4 vCPUs (AMD EPYC)."]}}